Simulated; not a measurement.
{"formula": "CaLa5Sn3", "space_group": "P6_3/mcm", "property": "magnetic moments under pressure", "method": {"name": "r²SCAN, from cells of slightly less and more volume with the shape and atoms relaxed, at 0 K", "program": "dft", "known_error": "In our tests of r²SCAN on three strongly magnetic metals, the net moment's fall with pressure was within 12% of the measured one in two of them, but three times too small in YFe₂, and in 29 crystals whose d ln m/d ln V was 1 or more, another meta-GGA found no magnetic order in half, and typically differed by a factor of two in the rest."}, "notes": ["The values leave out spin–orbit coupling.", "The remaining notes are on the crystal's structure and ground state.", "r²SCAN can give a metal moments that are too large, or that the real one lacks, and can choose the wrong order."], "structure": {"cell": {"a": 9.821, "c": 6.953}, "sites": [["Ca", "2b", 0, 0, 0], ["La", "4d", "1/3", "2/3", 0], ["La", "6g", 0.3331, 0, 0.25], ["Sn", "6g", 0.6679, 0, 0.25]], "relaxed_in": "r²SCAN", "starting_structure": "a calculated one from the Alexandria database"}, "values": {"log_moment_slope_with_log_volume": 1.1, "hydrostatic_bulk_modulus_GPa": 46.3}, "ground_state": {"method": "r²SCAN", "program": "dft", "energy_above_hull_meV_per_atom": 16, "magnetic_order": "ferromagnetic"}, "notes_on_the_results": {"notes": ["With 2% less and more volume (steps of 0.02 in ln V), and the shape and atoms relaxed, in the same magnetic order, the pressure changes by +0.96 and −0.89 GPa, which is a bulk modulus of 46.3 GPa. Each 1% of volume changes a by 0.32% and c by 0.36%.", "The integral of the spin density's size, which is 0.43 μB per atom, changes by −1.92% when squeezed and by +2.47% when stretched, so d ln m/d ln V is 1.10. The net moment changes by −0.044 and +0.067 μB per formula unit."]}, "run_times": {"this_property": ["r²SCAN relaxation in a fixed cell, 5 runs (18 atoms, 175 k-points, spin-polarised): from 67 s (1 step) to 2.5 min (3 steps) on 16 vCPUs, summing to 8.1 min."]}}